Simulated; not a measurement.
{"formula": "ZnBeS2", "space_group": "Pna2_1", "property": "large polarons", "method": {"name": "r²SCAN, by Fröhlich's model and Feynman's solution of it, from the band masses, the Born charges and the vibrations at Γ", "program": "dft", "known_error": "In our tests on six simple semiconductors and halides, the electrons' coupling lay within 20% of the value that follows from measurements in five (listed by Devreese, arXiv:cond-mat/0004497) and was half of it in CuCl (whose measured phonon we took from memory), and holes, edges of d or f bands and compounds of Pb, Bi or Po weren't tested."}, "notes": ["Masses are in electron masses, at the polar phonons' energy from each band edge, and α is the Fröhlich coupling. The model leaves out short-range forces, which can trap a carrier whatever its α.", "Here k is in the reciprocal vectors of the cell that is given.", "The remaining notes are on the crystal's structure and ground state.", "The gap in r²SCAN is typically 20 to 30% too narrow, by our tests."], "caution": "Some of these results are doubtful; see the notes after them.", "values": {"electron_frohlich_coupling": null, "electron_polaron_binding_meV": null, "electron_polaron_mass_m_e": null, "hole_frohlich_coupling": 1.06, "hole_polaron_binding_meV": 56, "hole_polaron_mass_m_e": 1.3, "mean_longitudinal_polar_phonon_meV": 53}, "structure": {"cell": {"a": 6.238, "b": 7.251, "c": 5.95}, "sites": [["Zn", "4a", 0.0877, 0.1239, 0], ["Be", "4a", 0.077, 0.6255, 0.0015], ["S", "4a", 0.0669, 0.6096, 0.6447], ["S", "4a", 0.0988, 0.1404, 0.6093]], "relaxed_in": "r²SCAN", "starting_structure": "a calculated one from the Alexandria database"}, "ground_state": {"method": "r²SCAN", "program": "dft", "energy_above_hull_meV_per_atom": 14, "magnetic_order": "none"}, "notes_on_the_results": {"notes": ["ε∞ is 5.22 and ε₀ is 7.96, and 1/ε∞ − 1/ε₀, as a mean over directions, is 0.0659. The longitudinal polar modes that screen most lie between 26 and 75 meV.", "Electrons, at a point near k = (0, 0, 0.36): the conductivity mass is 0.48, and α uses ⟨√m⟩² = 0.56. Summed over the polar modes, α is 0.81, and with a mean phonon of 53 meV the length √(ħ/2mω) is 11.4 Å. The polaron is bound by 43.2 meV, and its mass is 0.57. With the band's anisotropy, the coupling is taken to add to the polaron's mass as α = 1.01 would in a round band. By direction and band, the masses run from about 0.32 to 2.2 or more, so one mass stands for them only roughly. None of these numbers for the electrons counts as a value, since in r²SCAN another valley at a point near k = (0.5, 0.06, 0.35), or a flat stretch of the band, lies within 0.05 eV of their edge, and the model leaves that out.", "Holes, at Γ: the conductivity mass is 1.0, and α uses ⟨√m⟩² = 0.95, over 2 bands. Summed over the polar modes, α is 1.06, and with a mean phonon of 53 meV the length √(ħ/2mω) is 8.7 Å. The polaron is bound by 56.5 meV, and its mass is 1.3. By direction and band, the masses run from about 0.25 to 1.6 or more, so one mass stands for them only roughly."]}, "run_times": {"this_property": ["r²SCAN DFPT Γ-point phonons, permittivity and Born charges with their ground state (16 atoms, 36 k-points, further k-points of its own for the field's response): 41 s on 16 vCPUs (AMD EPYC).", "r²SCAN single point with band energies, 2 runs (16 atoms, 36 k-points): 10 s (bands at 56 k-points) and 15 s (bands at 105 k-points) on 16 vCPUs (AMD EPYC).", "r²SCAN single point with band energies, 3 runs (16 atoms, 36 k-points): from 14 s (bands at 4 k-points) to 19 s (bands at 18 k-points) on 4 vCPUs (AMD EPYC), summing to 48 s.", "Together these used 21 vCPU-minutes."]}}